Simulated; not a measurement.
{"property": "formation energy and charge levels of a defect in a 2D semiconductor or insulator", "host": "monolayer HfSe₂ (1T)", "formula": "HfSe2", "defect": "In on a site of Se", "symbol": "In_Se", "series": ["Atoms on a site of Se, in monolayer HfSe₂, with what is put in changing", "Monolayers with In on the site of an anion, with the host changing"], "method": "Plane-wave PAW DFT in our DFT code, on a free-standing monolayer that repeats only in its plane, with no symmetry and no vibrations. r²SCAN+rVV10 made 77 rough relaxations in a cell of 36 sites at one k-point, from different sites, remade bonds, random moves and net spins, and from the lowest neutral shapes among 120 relaxations in a learned potential. The search had no starts from the learned potential PET-MAD. In 3,051 other cases its starts gave a neutral form over 0.1 eV (4% of a typical gap) below the other first starts' in 1.0%, and such a form of another defect in 2.4%. That test covered only neutral states. r²SCAN+rVV10 relaxed the lowest few at each charge in the main cell of 108 sites at Γ, and HSE06, which has no dispersion here, relaxed the lowest few of those, and each charge's shape at the next. r²SCAN+rVV10 also tried HSE06's lowest. rev-vdW-DF2 relaxed only r²SCAN+rVV10's lowest, or failing that HSE06's. Each of these three functionals has its own lattice, which is held. Forces were brought under 0.025 eV/Å. The charges from −2 to +2 were tried. The screened hybrid is a single point on HSE06's structure. It is r²SCAN with a share of exact exchange that follows the sheet's calculated screening, from 8% at short range to 100% at long range. Spin–orbit coupling is only in the values that name it, which are single points with any moment along the normal. Each listed charge's lowest state in the main cell was tested by our DFT code's search for lower electronic states. A charged cell is corrected to a lone defect by our own form of the dielectric-slab correction (after Komsa and others, Phys. Rev. X 4, 031044), with r²SCAN+rVV10's static polarisabilities and the far atoms' potentials.", "lab_check_and_known_error": "This kind missed its lab check for levels, sites and ionisation energies, and passed it for the type of doping. The levels were measured by tunnelling in Mo and W dichalcogenides on substrates, while these sheets are free, and are themselves uncertain by 0.1 to 0.35 eV. With spin–orbit shifts added, HSE06's one-electron levels missed 21 measured depths by 0.30 eV on average (14% of the gap, against a mark of 10%), mostly by being shallower, and ordered 87% of clearly different pairs rightly. Its charge transition levels missed 12 by 0.29 eV (15%), the screened hybrid's by 0.27 (14%), and both ordered only 55% rightly. HSE06 had the measured type of doping in 24 of 26 cases, and the site, shape or spin in 10 of 14, some of them measured on thicker crystals, and two hosts' ionisation energies missed by 3% on average. Before doubtful measurements were set aside those were 25 of 29, 10 of 15 and, for three hosts, 6%. No formation energy was checked against a measurement. In r²SCAN+rVV10, and mostly in Mo and W dichalcogenides, a cell about twice as large moved formation energies and levels by 0.02 eV on average (under 1% of the mean energy or gap), though a shallow carrier's can move by 0.2. In that functional VASP repeated 49 formation energies to 0.02 eV on average (0.7% of their mean size), and 99 levels to under 0.01 eV (0.3% of the gap). In 59 cases from across this kind, a search with three times the starts found an HSE06 state that was over 0.1 eV lower (4% of a typical gap) at 10 of 195 charges, by up to 0.85 eV, though at none in a Mo or W dichalcogenide.", "definitions": "A defect counts as named while its guests stay near their sites and no other atom leaves its own by most of a bond. Other defects of the same atoms, such as swaps, weren't searched in full. Charge transition levels are thermodynamic, between the lowest shapes and spins found at each charge, and include the weakly screened energy of charging a sheet in vacuum. Of the band gaps, only the screened hybrid's and G₀W₀'s have that energy too, so a level just beyond another method's edge (a negative depth) can be inside a free sheet's gap. The screened hybrid's depths can be a few tenths of an eV too large, as its gap is mostly wider than G₀W₀'s and lacks spin–orbit coupling. A substrate or a dielectric would narrow the gap, and make donors and acceptors shallower. A carrier spreads over the cell if its mean weight on the outer half of the atoms is over 60% of that on all. A charge that is only such a carrier isn't counted, and a method that doesn't hold a charge has no value for its levels. A defect that is positive at mid-gap acts as a donor, and one that is negative as an acceptor, while a neutral one may still be a deep trap. There two charges are given where a level lies within 0.1 eV, and a neutral defect's spread carrier counts as given up. The screening length is 2π times the in-plane polarisability. One-electron levels are Kohn–Sham eigenvalues above that method's valence band, aligned by the far atoms with no charge correction. They're among the ten bands on either side of the last filled one, less those that spread over the cell. Without spin or spin–orbit coupling each holds two electrons. HSE06's solid reservoirs have r²SCAN+rVV10's cells, which are scaled to its own minimum unless they hold layers, chains or molecules. In a limit that is rich in one of the host's elements, the monolayer sets the other's, and no further compound is considered. A method in which the monolayer is unstable against its elements has no such limits. Heights count from the bent sheet, and nearest atoms are in Å from the defect's middle, with z along the normal. Moments are Hirshfeld's. A small v is a vacancy.", "notes": ["In_Se(+1) is counted, in r²SCAN+rVV10 and the runs that start from it, with a net spin of 2 μB and another shape. There: One In lies 0.88 Å outwards and 0.62 Å sideways from a site of Se, with 2 Hf at 3.44 Å. From it, that site's other neighbours are 1 Hf at 3.97 Å. The sheet bends by 0.3 Å across the cell.", "In_Se(+1) ended with other moments in r²SCAN+rVV10 with spin–orbit coupling than it started with.", "In_Se(0) is counted, in r²SCAN+rVV10 and the runs that start from it, with a net spin of 3 μB and another shape. There: One In lies 0.82 Å outwards and 0.62 Å sideways from a site of Se, with 2 Hf at 3.39 Å. From it, that site's other neighbours are 1 Hf at 3.92 Å. The sheet bends by 0.3 Å across the cell.", "At the charge -1, r²SCAN+rVV10 didn't hold a further electron at the defect.", "At the charge -2, r²SCAN+rVV10 didn't hold a further electron at the defect.", "The charge +3 wasn't tried, and may be stable too."], "host_values": {"lattice_constants_Å": {"HSE06": [3.771], "r²SCAN+rVV10": [3.755], "rev-vdW-DF2": [3.75]}, "bonds_in_HSE06_Å": {"Hf–Se": [2.68]}, "band_gap_eV": {"HSE06": 1.36, "screened hybrid": 2.06, "r²SCAN+rVV10": 0.95, "rev-vdW-DF2": 0.57, "r²SCAN+rVV10 with spin–orbit coupling": 0.78, "G₀W₀ from r²SCAN, on HSE06's structure": 2.03}, "valence_band_from_the_vacuum_eV": {"HSE06": -6.14, "screened hybrid": -6.49, "r²SCAN+rVV10": -5.9, "rev-vdW-DF2": -5.69, "r²SCAN+rVV10 with spin–orbit coupling": -5.71}, "static_screening_length_in_r²SCAN+rVV10_Å": 133.8, "formation_energy_eV_per_formula_unit": {"HSE06": -4.65, "r²SCAN+rVV10": -4.4, "rev-vdW-DF2": -3.82}}, "formation_energy_when_neutral_eV": {"caution": "Some of these results are doubtful; see the notes after them.", "from solid In (I4/mmm) and solid Se (P3_121)": {"HSE06": 3.88, "r²SCAN+rVV10": 3.77, "rev-vdW-DF2": 2.98}, "on the two limits": "They are lower bounds, since a guest's own compounds with the host's elements may form first, which can raise them by several eV.", "Hf-rich, with In from solid In (I4/mmm)": {"HSE06": 1.55, "r²SCAN+rVV10": 1.56, "rev-vdW-DF2": 1.07}, "Se-rich, with In from solid In (I4/mmm)": {"HSE06": 3.88, "r²SCAN+rVV10": 3.77, "rev-vdW-DF2": 2.98}, "notes_on_the_results": {"caution": ["A carrier spreads over the cell, so this value depends on the cell's size. In r²SCAN+rVV10 it moves by +0.28 eV from Γ to the zone's boundary. At the charge 0, r²SCAN+rVV10 has another shape or spin than HSE06, and rev-vdW-DF2 starts from that."]}}, "charge_with_the_Fermi_level_at_mid_gap": {"HSE06": "+2 or +1", "screened hybrid": "+2 or +1", "r²SCAN+rVV10": "+2 or +1", "rev-vdW-DF2": "+1"}, "charges_stable_within_the_gap": {"HSE06": [2, 1, 0], "screened hybrid": [2, 1, 0]}, "charge_transition_levels": [{"transition": "(+2/+1)", "caution": "Some of these results are doubtful; see the notes after them.", "from_the_vacuum_eV": {"HSE06": -5.41, "screened hybrid": -5.4, "r²SCAN+rVV10": -5.42, "rev-vdW-DF2": -5.61, "r²SCAN+rVV10 with spin–orbit coupling": -5.41}, "above_the_valence_band_eV": {"HSE06": 0.73, "screened hybrid": 1.09, "r²SCAN+rVV10": 0.47, "rev-vdW-DF2": 0.08, "r²SCAN+rVV10 with spin–orbit coupling": 0.3}, "below_the_conduction_band_eV": {"HSE06": 0.63, "screened hybrid": 0.97, "r²SCAN+rVV10": 0.48, "rev-vdW-DF2": 0.49, "r²SCAN+rVV10 with spin–orbit coupling": 0.48}, "notes_on_the_results": {"caution": ["In r²SCAN+rVV10, rev-vdW-DF2 and r²SCAN+rVV10 with spin–orbit coupling a carrier spreads over the cell, unlike in HSE06. At the charge +1, r²SCAN+rVV10 has another shape or spin than HSE06, and rev-vdW-DF2 starts from that."]}}, {"transition": "(+1/0)", "caution": "Some of these results are doubtful; see the notes after them.", "from_the_vacuum_eV": {"HSE06": -4.98, "screened hybrid": -4.99, "r²SCAN+rVV10": -5.14, "rev-vdW-DF2": -5.3, "r²SCAN+rVV10 with spin–orbit coupling": -5.12}, "above_the_valence_band_eV": {"HSE06": 1.16, "screened hybrid": 1.51, "r²SCAN+rVV10": 0.76, "rev-vdW-DF2": 0.39, "r²SCAN+rVV10 with spin–orbit coupling": 0.59}, "below_the_conduction_band_eV": {"HSE06": 0.21, "screened hybrid": 0.55, "r²SCAN+rVV10": 0.19, "rev-vdW-DF2": 0.18, "r²SCAN+rVV10 with spin–orbit coupling": 0.19}, "notes_on_the_results": {"caution": ["A carrier spreads over the cell, so this is a shallow, band-like level whose depth is mostly set by the cell's size, above all in the screened hybrid. In r²SCAN+rVV10 it moves by +0.04 eV from Γ to the zone's boundary. At the charge +1, r²SCAN+rVV10 has another shape or spin than HSE06, and rev-vdW-DF2 starts from that. At the charge 0, r²SCAN+rVV10 has another shape or spin than HSE06, and rev-vdW-DF2 starts from that."]}}], "agreement_of_the_methods": "HSE06, r²SCAN+rVV10 and rev-vdW-DF2 agree on the sign of the formation energy from the elements, and span 0.90 eV, or 23% of the largest. HSE06, screened hybrid, r²SCAN+rVV10 and rev-vdW-DF2 agree on its charge at mid-gap, though a level lies close to there. From the vacuum, the 4 functionals' (+2/+1) levels span 0.21 eV, or 15% of HSE06's gap. From the vacuum, the 4 functionals' (+1/0) levels span 0.32 eV, or 23% of HSE06's gap.", "states": [{"charge": 2, "method": "HSE06", "net_spin_μB": 1, "structure": "One In lies 1.12 Å outwards and 0.72 Å sideways from a site of Se, with 1 Se at 3.22 Å and 2 Hf at 3.62 Å. From it, that site's other neighbours are 1 Hf at 4.22 Å. The sheet bends by 0.3 Å across the cell.", "largest_moments_μB": ["In 0.40", "Hf 0.15", "Hf 0.15", "Hf 0.10"], "Bader_charges_e": ["In +0.42"], "one_electron_levels_in_the_gap_eV": {"HSE06": ["0.51: up, filled, 38% on In, 37% on Hf, 25% on Se"], "r²SCAN+rVV10 with spin–orbit coupling": ["0.15: filled"]}, "charge_correction_eV": 1.87, "nearest_atoms": ["In -0.31 -0.18 2.42", "Hf 2.39 1.38 -0.43", "Hf -1.74 1.37 -0.52", "Hf 0.31 -2.19 -0.52", "Se -1.49 -2.97 1.30", "Se -3.31 0.20 1.30", "Se -1.53 3.28 1.30", "Se 2.08 -2.97 1.30", "Se 3.94 0.20 1.34", "Se 2.15 3.32 1.34", "Se 0.33 2.35 -1.80", "Se 2.20 -0.88 -1.80", "Se -1.59 -0.92 -1.85"]}, {"charge": 1, "method": "HSE06", "net_spin_μB": 0, "structure": "One In lies 1.22 Å outwards and 0.62 Å sideways from a site of Se, with 2 Hf at 3.62 Å. From it, that site's other neighbours are 1 Hf at 4.06 Å. The sheet bends by 0.3 Å across the cell.", "Bader_charges_e": ["In +0.34"], "one_electron_levels_in_the_gap_eV": {"HSE06": ["0.85: filled, 47% on Hf, 31% on In, 22% on Se"], "r²SCAN+rVV10 with spin–orbit coupling": ["0.10: filled"]}, "charge_correction_eV": 0.47, "nearest_atoms": ["In -0.27 -0.16 2.52", "Hf 2.20 1.27 -0.37", "Hf 0.27 -2.05 -0.51", "Hf -1.64 1.27 -0.51", "Se -1.51 -2.95 1.30", "Se -3.32 0.17 1.30", "Se -1.55 3.24 1.30", "Se 2.03 -2.96 1.30", "Se 2.08 3.29 1.36", "Se 3.88 0.16 1.36", "Se 2.22 -0.92 -1.86", "Se 0.31 2.39 -1.86"], "next_states_found": [{"higher_by_eV": {"HSE06": 0.11}, "net_spin_μB": 2, "structure": "One In lies 1.04 Å outwards and 0.69 Å sideways from a site of Se, with 2 Hf at 3.55 Å. From it, that site's other neighbours are 1 Hf at 4.14 Å. The sheet bends by 0.3 Å across the cell."}]}, {"charge": 0, "method": "HSE06", "net_spin_μB": 1, "structure": "One In lies 1.17 Å outwards and 0.60 Å sideways from a site of Se, with 2 Hf at 3.58 Å. From it, that site's other neighbours are 1 Hf at 4.01 Å. The sheet bends by 0.3 Å across the cell.", "Bader_charges_e": ["In +0.26"], "electrons_spread_over_the_cell": 1, "one_electron_levels_in_the_gap_eV": {"HSE06": ["0.82: up, filled, 45% on Hf, 33% on In, 22% on Se", "0.83: down, filled, 45% on Hf, 34% on In, 22% on Se"], "r²SCAN+rVV10 with spin–orbit coupling": ["0.04: filled"]}, "nearest_atoms": ["In -0.26 -0.16 2.48", "Hf 2.19 1.27 -0.36", "Hf -1.66 1.27 -0.50", "Hf 0.26 -2.06 -0.51", "Se -1.52 -2.96 1.30", "Se -3.33 0.17 1.31", "Se 2.02 -2.97 1.31", "Se -1.57 3.24 1.31", "Se 3.88 0.16 1.37", "Se 2.07 3.29 1.37", "Se 0.30 2.39 -1.85", "Se 2.21 -0.93 -1.85"], "next_states_found": [{"higher_by_eV": {"HSE06": 0.09}, "net_spin_μB": 3, "structure": "One In lies 0.96 Å outwards and 0.68 Å sideways from a site of Se, with 2 Hf at 3.50 Å. From it, that site's other neighbours are 1 Hf at 4.08 Å. The sheet bends by 0.3 Å across the cell."}]}], "lowest_neutral_shapes_of_the_search": [{"method": "r²SCAN+rVV10, roughly, in the small cell", "above_the_lowest_eV": 0.0, "net_spin_μB": 1, "structure": "One In lies 1.08 Å outwards and 0.66 Å sideways from a site of Se, with 2 Hf at 3.45 and 3.51 Å. From it, that site's other neighbours are 1 Hf at 3.93 Å."}, {"method": "r²SCAN+rVV10, roughly, in the small cell", "above_the_lowest_eV": 0.02, "net_spin_μB": 1, "structure": "One In lies 1.09 Å outwards and 0.95 Å sideways from a site of Se, with 2 Se at 3.06 Å and 2 Hf at 3.51 Å. From it, that site's other neighbours are 1 Hf at 4.31 Å."}, {"method": "r²SCAN+rVV10, roughly, in the small cell", "above_the_lowest_eV": 0.08, "net_spin_μB": 3, "structure": "One In lies 0.65 Å outwards from a site of Se, with 3 Hf at 3.31 Å."}, {"method": "r²SCAN+rVV10, roughly, in the small cell", "above_the_lowest_eV": 0.08, "net_spin_μB": 3, "structure": "One In lies 0.76 Å outwards and 0.47 Å sideways from a site of Se, with 3 Hf at 3.27, 3.39 and 3.73 Å."}], "run_times": ["r²SCAN+rVV10 single point in our DFT code (36 atoms): 17 s on 4 vCPUs (AMD EPYC).", "r²SCAN+rVV10 rough relaxations of the search, up to eight in turn, in our DFT code, 18 runs (36 atoms): 59 to 4,305 s each on 4 vCPUs (AMD EPYC 9755).", "relaxations with a learned potential, and not DFT (36 atoms): 7 s on one shared H100.", "r²SCAN+rVV10 single point in our DFT code, 5 runs (108 atoms): 53 to 342 s each on 16 vCPUs (AMD EPYC, AMD EPYC 9755).", "r²SCAN+rVV10 relaxation in our DFT code, 13 runs (108 atoms): 279 to 6,036 s each on 16 vCPUs (AMD EPYC 9755).", "HSE06 single point in our DFT code (108 atoms): 14 s on one H200.", "HSE06 relaxation in our DFT code, 9 runs (108 atoms): 15 to 75 s each on one H100.", "HSE06 search for a lower electronic state in our DFT code, 4 runs (108 atoms): 52 to 90 s each on one H100.", "r²SCAN+rVV10 search for a lower electronic state in our DFT code, 5 runs (108 atoms): 688 to 1,671 s each on 16 vCPUs (AMD EPYC 9755).", "screened hybrid single point in our DFT code (108 atoms): 35 s on one H200.", "screened hybrid single point with a search for a lower electronic state in our DFT code, 3 runs (108 atoms): 68 to 218 s each on one H100.", "rev-vdW-DF2 single point in our DFT code (108 atoms): 38 s on 16 vCPUs (AMD EPYC).", "rev-vdW-DF2 relaxation with a search for a lower electronic state in our DFT code, 3 runs (108 atoms): 532 to 566 s each on 16 vCPUs (AMD EPYC 9755).", "r²SCAN+rVV10 spin–orbit single point in our DFT code (108 atoms): 21 s on one H100.", "r²SCAN+rVV10 spin–orbit single point with a search for a lower electronic state in our DFT code, 3 runs (108 atoms): 52 to 93 s each on one H100."]}